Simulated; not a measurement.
{"formula": "ZnTi2Se4", "space_group": "Fd-3m", "property": "orbital make-up of the electronic states", "method": {"name": "r²SCAN, with Löwdin's projections of the states", "program": "our DFT code", "known_error": "In our tests on 61 crystals, our DFT code and VASP agreed within 0.05 eV on a centre and 1 point on a share nine times in ten, but another choice of orbitals often changes a share by 10 to 60% of itself, and typically moves a centre by 0.1 eV, or by 0.3 for an early metal's d and 0.7 for a metal's p."}, "notes": ["Our DFT code projects the states on free atoms' orbitals, made orthogonal by Löwdin's method, and our own script averages over energy, so counts and shares are approximate.", "A shell's centre is the mean energy of the middle 80% of its filled states, over all its element's atoms, and its marks are the means around their 10% and 90% points. Its count includes its share of the bonds, so a formally empty shell has one too.", "In our tests against measurement (in arXiv:1505.05245 and arXiv:2007.11150), r²SCAN put the d states of Zn and Cd 1.6 to 3.2 eV too high.", "Energies are from the Fermi level, and states are counted down to −17 eV. A shell may have gaps between its marks, so its centre is a mean and needn't be a level. Weight in a distant band can pull a mark far out, and the centre too.", "Densities of states are of both spins, and are converged to about 5%, except beside narrow peaks and in dips. Those at the Fermi level are averaged over about 0.1 eV, so beside a steep edge they take in its tail.", "The rest of the states lies in shells that aren't named, such as most elements' outer s, or in no orbital, as between the atoms. Most metals' empty p shells aren't projected on, so their neighbours' counts and shares take in part of that weight.", "These states are calculated without spin–orbit coupling, which would split Se 4p.", "The remaining notes are on the crystal's structure and ground state.", "Without a U, r²SCAN can turn an insulating sulfide or selenide with moments into a metal, as r²SCAN did GaV₄S₈ in our tests, though most such metals had no gap in HSE06 either.", "r²SCAN can give a metal moments that are too large, or that the real one lacks, and can choose the wrong order."], "caution": "The crystal's structure or ground state is in some doubt; see the notes after the results.", "structure": {"origin_choice": 2, "cell": {"a": 10.707}, "sites": [["Zn", "8a", 0.125, 0.125, 0.125], ["Ti", "16d", 0.5, 0.5, 0.5], ["Se", "32e", 0.256, 0.256, 0.256]], "relaxed_in": "r²SCAN", "starting_structure": "a calculated one from the Alexandria database"}, "values": {"filled_shells": {"Zn 3d": {"electrons_per_atom": 10.0, "centre_eV": -7.63, "lower_mark_eV": -7.7, "upper_mark_eV": -7.3}, "Ti 3d": {"electrons_per_atom": 2.7, "centre_eV": -2.38, "lower_mark_eV": -6.5, "upper_mark_eV": -0.1}, "Se 4p": {"electrons_per_atom": 4.8, "centre_eV": -3.5, "lower_mark_eV": -5.6, "upper_mark_eV": -1.9}}, "states_at_the_fermi_level_per_eV_per_atom": 0.44, "mean_states_per_eV_per_atom_in_ranges_from_the_fermi_level": {"−1.5 to 0 eV": 0.25, "−0.3 to 0 eV": 0.65, "0 to 0.3 eV": 0.29, "0 to 1.5 eV": 0.61}, "shares_at_the_fermi_level_percent": {"Ti 3d": 83, "Se 4p": 14, "the rest": 3}, "states_at_the_fermi_level_per_eV_per_atom_of_its_element": {"Zn 3d": 0.006, "Ti 3d": 1.27, "Se 4p": 0.1}}, "ground_state": {"method": "r²SCAN", "program": "our DFT code", "energy_above_hull_meV_per_atom": 31, "magnetic_order": "ferromagnetic"}, "notes_on_the_results": {"notes": ["Within 1.5 eV of the Fermi level the density of states, per eV and atom and averaged over about 0.1 eV, is highest (1.31) at +1.05 eV. It stays above half of that from +0.68 to +1.28 eV. Within 1.5 eV of the Fermi level it is lowest (0.056) at −0.80 eV.", "The remaining notes are on the crystal's structure and ground state.", "The Ti ions lie on a symmetry axis and, by a rough count from the net moment, may have their d level partly filled, and no run started from a Jahn–Teller distortion that alternates from ion to ion. So r²SCAN could have missed a gap that needs such a distortion, or an order of the orbitals or charges."]}, "run_times": {"this_property": ["Our DFT code, r²SCAN single point with density of states (14 atoms, 6×6×6 k-mesh, 11×11×11 k-mesh for the density of states, spin-polarised): 36 s on 16 vCPUs (AMD EPYC)."]}}